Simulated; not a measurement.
{"formula": "BaGa2SiS6", "space_group": "P1", "property": "surface energy and band edges", "of": {"face": "(0 1 0)", "terminations": ["S, with Ga at 0.79 Å beneath it as cut", "S, with Ba at 0.71 Å beneath it as cut"]}, "method": {"name": "r²SCAN on a slab, with HSE06 for the band edges that are marked so", "program": "dft", "known_error": "In our tests on ten faces, ionisation energies were on average 0.4 eV off in HSE06 and 0.8 in r²SCAN, and up to 1.1 and 1.7 too low (MgO), and seven faces' affinities 0.3 and 0.4 eV off on average, and up to 0.9 and 1.2; the surface energy is untested."}, "notes": ["The band edges are the crystal's own, and leave out the face's states in the gap, which either side may hold.", "The cut breaks 10.4 Ba–S (3.47 to 3.79 Å) and 2.6 Ga–S (2.31 Å) bonds per nm², for the two new faces together.", "The slab's two sides differ, so its energy and stress are their means, and any pair of numbers is in the order of the terminations.", "The slab is bare and stoichiometric. A learned potential (PET-OMat) chose its cut and starting positions, from which r²SCAN relaxed it, with its middle held. A reconstruction may have been missed.", "The remaining notes are on the crystal's structure and ground state.", "The gap in r²SCAN is typically 20 to 30% too narrow, by our tests."], "values": {"mean_surface_energy_J_per_m2": 0.41, "ionisation_energy_eV": [7.3, 5.79], "electron_affinity_eV": [4.06, 2.55], "ionisation_energy_hse06_eV": [7.72, 6.23], "electron_affinity_hse06_eV": [3.87, 2.38], "filled_surface_states_above_valence_top_eV": 0.4, "mean_tensile_surface_stress_averaged_over_directions_N_per_m": 0.3, "outer_atoms_move_out_from_slab_middle_A": [{"S": 0.02}, {"S": 0.04}]}, "structure": {"cell": {"a": 6.167, "b": 6.251, "c": 6.412, "alpha": 99.25, "beta": 104.03, "gamma": 98.06}, "sites": [["Ba", "1a", 0, 0, 0], ["Ga", "1a", 0.5269, 0.3882, 0.8246], ["Ga", "1a", 0.7881, 0.527, 0.418], ["Si", "1a", 0.3709, 0.8157, 0.5566], ["S", "1a", 0.1132, 0.5954, 0.2998], ["S", "1a", 0.2443, 0.1177, 0.5805], ["S", "1a", 0.4237, 0.7284, 0.8695], ["S", "1a", 0.5669, 0.2587, 0.1388], ["S", "1a", 0.6794, 0.8636, 0.4655], ["S", "1a", 0.8668, 0.4395, 0.7527]], "relaxed_in": "r²SCAN", "starting_structure": "a calculated one from the Materials Project", "slab": {"atoms": 40, "thickness_A": 24.2, "surface_cell": {"a": 6.17, "b": 6.41, "gamma": 76.0}}}, "ground_state": {"method": "r²SCAN", "program": "dft", "energy_above_hull_meV_per_atom": 0, "magnetic_order": "none"}, "run_times": {"this_property": ["The learned potential PET-OMat, first guess at the structure, which DFT may not use (10 atoms): 10 s on 4 vCPUs (Intel Xeon).", "The learned potential PET-OMat, screening and relaxations of candidate slabs, 4 runs (at most 128 atoms): from 72 s (1 face) to 9.8 min (20 faces) on 16 vCPUs, summing to 15 min.", "r²SCAN single point, 15 runs: from 10 s (40 atoms, 6 k-points, cell with vacuum) to 4.4 min (60 atoms, 45 k-points, cell with vacuum) on 16 vCPUs, summing to 21 min.", "r²SCAN single point, 6 runs: from 16 s (10 atoms, 4×4×4 k-mesh) to 64 s (30 atoms, 16 k-points, cell with vacuum) on 4 vCPUs, summing to 3.5 min.", "r²SCAN relaxation in a fixed cell (30 atoms, 9 k-points, cell with vacuum, 5 steps): 4 s on one H100 GPU.", "r²SCAN relaxation in a fixed cell, 3 runs (cell with vacuum): from 20 s (40 atoms, 6 k-points, 7 steps) to 62 s (60 atoms, 6 k-points, 11 steps) on 16 vCPUs, summing to 1.8 min.", "r²SCAN single point with band energies, 2 runs (cell with vacuum): 28 s (40 atoms, 16 k-points, bands at 20 k-points) and 3.9 min (60 atoms, 15 k-points, bands at 17 k-points) on 16 vCPUs.", "r²SCAN single point with band energies, 2 runs (10 atoms, bands at 1 k-point): 14 s (36 k-points) and 20 s (3×3×3 k-mesh) on 4 vCPUs (Intel Xeon).", "HSE06 single point with band energies (10 atoms, 3×3×3 k-mesh, bands at 7 k-points): 21 s on 16 vCPUs (Intel Xeon).", "HSE06 single point, 2 runs (cell with vacuum): 41 s (30 atoms, 4 k-points) and 2.5 min (40 atoms, 6 k-points) on 16 vCPUs (Intel Xeon).", "Together these used 12 vCPU-hours and 4 s of an H100.", "These runs were for 4 cuts of its faces together."]}}